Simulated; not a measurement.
{"formula": "ZnS", "space_group": "R3m", "property": "band gap", "method": {"name": "HSE06, without phonons or spin–orbit coupling, but for the values that name the coupling", "program": "dft", "known_error": "In our tests on 150 semiconductors to which it gave 1 to 4 eV, HSE06 missed the measured gap by 0.3 eV on average, and was up to about 1 eV too narrow in ionic ones."}, "values": {"band_gap_eV": 3.39, "gap_type": "direct", "valence_top_at": "Γ", "conduction_bottom_at": "Γ", "least_direct_gap_eV": 3.39, "band_gap_with_spin_orbit_eV": 3.37}, "measured": ["Measured on ZnS (β (cubic)): band gap 3.6 eV (direct).", "Measured on ZnS (sphalerite, F-43m): band gap 3.6 eV.", "Measured on ZnS (sphalerite, F-43m): band gap 3.6 eV (at Γ).", "Measured on ZnS (phase not stated): band gap 3.66 eV (300 K, direct)."], "structure": {"cell": {"a": 3.81, "c": 168.144}, "sites": [["Zn", "3a", 0, 0, 0], ["Zn", "3a", 0, 0, 0.0371], ["Zn", "3a", 0, 0, 0.0741], ["Zn", "3a", 0, 0, 0.1297], ["Zn", "3a", 0, 0, 0.1667], ["Zn", "3a", 0, 0, 0.2222], ["Zn", "3a", 0, 0, 0.2593], ["Zn", "3a", 0, 0, 0.3148], ["Zn", "3a", 0, 0, 0.3889], ["Zn", "3a", 0, 0, 0.4445], ["Zn", "3a", 0, 0, 0.5186], ["Zn", "3a", 0, 0, 0.5741], ["Zn", "3a", 0, 0, 0.6297], ["Zn", "3a", 0, 0, 0.6852], ["Zn", "3a", 0, 0, 0.7593], ["Zn", "3a", 0, 0, 0.8149], ["Zn", "3a", 0, 0, 0.8704], ["Zn", "3a", 0, 0, 0.9445], ["S", "3a", 0, 0, 0.0232], ["S", "3a", 0, 0, 0.0603], ["S", "3a", 0, 0, 0.1158], ["S", "3a", 0, 0, 0.1528], ["S", "3a", 0, 0, 0.2084], ["S", "3a", 0, 0, 0.2454], ["S", "3a", 0, 0, 0.301], ["S", "3a", 0, 0, 0.375], ["S", "3a", 0, 0, 0.4306], ["S", "3a", 0, 0, 0.5047], ["S", "3a", 0, 0, 0.5602], ["S", "3a", 0, 0, 0.6158], ["S", "3a", 0, 0, 0.6713], ["S", "3a", 0, 0, 0.7454], ["S", "3a", 0, 0, 0.801], ["S", "3a", 0, 0, 0.8565], ["S", "3a", 0, 0, 0.9306], ["S", "3a", 0, 0, 0.9861]], "relaxed_in": "r²SCAN", "starting_structure": "a calculated one from the Materials Project"}, "ground_state": {"method": "r²SCAN", "program": "dft", "energy_above_hull_meV_per_atom": 0, "band_gap_eV": 2.72, "magnetic_order": "none"}, "notes_on_the_results": {"notes": ["The gap with spin–orbit coupling is HSE06's, less the 0.02 eV that the coupling takes from the gap in r²SCAN on this structure."]}, "run_times": {"this_property": ["HSE06 single point with band energies (36 atoms, 49 k-points, bands at 1 k-point): 1.8 min on 32 vCPUs (Intel Xeon).", "r²SCAN+SOC single point with band energies (36 atoms, 49 k-points, with a search for the band edges over many further k-points): 4.1 min on 16 vCPUs (Intel Xeon).", "Together these used 2.0 vCPU-hours.", "Of these, the runs added for a study of the band edges with spin–orbit coupling (methods run: r²SCAN+SOC) used 65 vCPU-minutes.", "A calculation may also rest on runs that weren't added for it."]}}